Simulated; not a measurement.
{"formula": "KInAs2O7", "space_group": "P-1", "property": "electric field gradients and quadrupole couplings", "method": {"name": "r²SCAN", "program": "dft", "known_error": "In our tests on 74 crystals, 83 quadrupole couplings of various elements lay typically 10% from the measured ones, and within 25% four times in five, though small ones can be far off."}, "notes": ["The gradients are for atoms at rest. Vzz is the tensor's principal value of largest size. A coupling is the size of eQVzz/h, for the isotope's tabulated quadrupole moment Q (Stone, IAEA, INDC(NDS)-0833, 2021). A site's number counts its element's sites in the structure's order.", "Spin–orbit coupling is left out, which can move the gradients at and beside In. In our tests it moved some heavy elements' by next to nothing, and Bi's in Bi₂Se₃ by over half.", "The remaining notes are on the crystal's structure and ground state.", "The gap in r²SCAN is typically 20 to 30% too narrow, by our tests."], "caution": "Some of these results are doubtful; see the notes after them.", "values": {"sites": {"K1": {"Vzz_1e21_V_per_m2": 0.96, "asymmetry": 0.54, "isotope": "39K", "quadrupole_coupling_size_MHz": 1.4, "highest_NQR_line_MHz": 0.734}, "K2": {"Vzz_1e21_V_per_m2": -1.73, "asymmetry": 0.4, "isotope": "39K", "quadrupole_coupling_size_MHz": 2.53, "highest_NQR_line_MHz": 1.3}, "In1": {"Vzz_1e21_V_per_m2": -5.73, "asymmetry": 0.88, "isotope": "115In", "quadrupole_coupling_size_MHz": 107, "highest_NQR_line_MHz": 16.6}, "In2": {"Vzz_1e21_V_per_m2": -3.44, "asymmetry": 0.81, "isotope": "115In", "quadrupole_coupling_size_MHz": 64.2, "highest_NQR_line_MHz": 10.1}, "As1": {"Vzz_1e21_V_per_m2": 11.1, "asymmetry": 0.24, "Vzz_axis": "towards a neighbouring O", "isotope": "75As", "quadrupole_coupling_size_MHz": 83.5, "highest_NQR_line_MHz": 42.2}, "As2": {"Vzz_1e21_V_per_m2": 11.6, "asymmetry": 0.18, "Vzz_axis": "towards a neighbouring O", "isotope": "75As", "quadrupole_coupling_size_MHz": 87.5, "highest_NQR_line_MHz": 44.0}, "As3": {"Vzz_1e21_V_per_m2": 11.3, "asymmetry": 0.01, "Vzz_axis": "towards a neighbouring O", "isotope": "75As", "quadrupole_coupling_size_MHz": 85.0, "highest_NQR_line_MHz": 42.5}, "As4": {"Vzz_1e21_V_per_m2": 11.6, "asymmetry": 0.12, "Vzz_axis": "towards a neighbouring O", "isotope": "75As", "quadrupole_coupling_size_MHz": 87.4, "highest_NQR_line_MHz": 43.8}, "O1": {"Vzz_1e21_V_per_m2": 13.2, "asymmetry": 0.37, "isotope": "17O", "quadrupole_coupling_size_MHz": 8.16, "highest_NQR_line_MHz": 2.39}, "O2": {"Vzz_1e21_V_per_m2": 13.4, "asymmetry": 0.35, "isotope": "17O", "quadrupole_coupling_size_MHz": 8.32, "highest_NQR_line_MHz": 2.44}, "O3": {"Vzz_1e21_V_per_m2": 13.2, "asymmetry": 0.34, "isotope": "17O", "quadrupole_coupling_size_MHz": 8.2, "highest_NQR_line_MHz": 2.41}, "O4": {"Vzz_1e21_V_per_m2": 15.1, "asymmetry": 0.39, "isotope": "17O", "quadrupole_coupling_size_MHz": 9.32, "highest_NQR_line_MHz": 2.72}, "O5": {"Vzz_1e21_V_per_m2": 13.6, "asymmetry": 0.36, "isotope": "17O", "quadrupole_coupling_size_MHz": 8.44, "highest_NQR_line_MHz": 2.47}, "O6": {"Vzz_1e21_V_per_m2": 13.6, "asymmetry": 0.51, "isotope": "17O", "quadrupole_coupling_size_MHz": 8.4, "highest_NQR_line_MHz": 2.41}, "O7": {"Vzz_1e21_V_per_m2": 13.6, "asymmetry": 0.3, "isotope": "17O", "quadrupole_coupling_size_MHz": 8.42, "highest_NQR_line_MHz": 2.48}, "O8": {"Vzz_1e21_V_per_m2": 13.2, "asymmetry": 0.34, "isotope": "17O", "quadrupole_coupling_size_MHz": 8.19, "highest_NQR_line_MHz": 2.4}, "O9": {"Vzz_1e21_V_per_m2": 14.6, "asymmetry": 0.27, "isotope": "17O", "quadrupole_coupling_size_MHz": 9.04, "highest_NQR_line_MHz": 2.68}, "O10": {"Vzz_1e21_V_per_m2": 13.5, "asymmetry": 0.8, "isotope": "17O", "quadrupole_coupling_size_MHz": 8.38, "highest_NQR_line_MHz": 2.29}, "O11": {"Vzz_1e21_V_per_m2": 13.7, "asymmetry": 0.42, "isotope": "17O", "quadrupole_coupling_size_MHz": 8.46, "highest_NQR_line_MHz": 2.46}, "O12": {"Vzz_1e21_V_per_m2": 13.6, "asymmetry": 0.8, "isotope": "17O", "quadrupole_coupling_size_MHz": 8.41, "highest_NQR_line_MHz": 2.3}, "O13": {"Vzz_1e21_V_per_m2": 13.7, "asymmetry": 0.3, "isotope": "17O", "quadrupole_coupling_size_MHz": 8.48, "highest_NQR_line_MHz": 2.5}, "O14": {"Vzz_1e21_V_per_m2": 13.3, "asymmetry": 0.41, "isotope": "17O", "quadrupole_coupling_size_MHz": 8.24, "highest_NQR_line_MHz": 2.4}}}, "structure": {"cell": {"a": 7.729, "b": 8.57, "c": 10.51, "alpha": 88.49, "beta": 89.78, "gamma": 73.97}, "sites": [["K", "2i", 0.1547, 0.457, 0.1759], ["K", "2i", 0.1819, 0.9399, 0.3234], ["In", "2i", 0.2338, 0.7391, 0.908], ["In", "2i", 0.2349, 0.2301, 0.6008], ["As", "2i", 0.1227, 0.6687, 0.6062], ["As", "2i", 0.1617, 0.1482, 0.927], ["As", "2i", 0.4396, 0.3262, 0.8533], ["As", "2i", 0.4513, 0.7943, 0.6348], ["O", "2i", 0.0116, 0.2913, 0.0057], ["O", "2i", 0.0118, 0.7817, 0.4841], ["O", "2i", 0.0674, 0.7803, 0.7373], ["O", "2i", 0.0941, 0.4844, 0.6229], ["O", "2i", 0.1097, 0.1664, 0.772], ["O", "2i", 0.1922, 0.9651, -0.0051], ["O", "2i", 0.2683, 0.4923, 0.8648], ["O", "2i", 0.3345, 0.2661, 0.4144], ["O", "2i", 0.3323, 0.97, 0.5688], ["O", "2i", 0.3522, 0.6473, 0.5755], ["O", "2i", 0.366, 0.6553, 0.0907], ["O", "2i", 0.3731, 0.1839, 0.9516], ["O", "2i", 0.4543, 0.7734, 0.7939], ["O", "2i", 0.4658, 0.2484, 0.7069]], "relaxed_in": "r²SCAN", "starting_structure": "a calculated one from the Materials Cloud three-dimensional crystals database, as copied in the data set Massive Atomic Diversity"}, "ground_state": {"method": "r²SCAN", "program": "dft", "energy_above_hull_meV_per_atom": 0, "magnetic_order": "none"}, "notes_on_the_results": {"notes": ["By Löwdin's projections, As2's p orbital along the axis of Vzz holds 0.66 electrons, and the two across it 0.66 each on average; As3's p orbital along the axis of Vzz holds 0.66 electrons, and the two across it 0.66 each on average; As4's p orbital along the axis of Vzz holds 0.66 electrons, and the two across it 0.66 each on average. These counts move charge from anions to cations, so they compare only between sites with like neighbours, and to about 0.03 electron. In our tests an imbalance of under 0.2 electron followed the gradient poorly.", "Where the asymmetry is near 1, Vzz's sign and axis say little."]}, "run_times": {"this_property": ["r²SCAN single point with electric field gradients (44 atoms, 60 k-points): 40 s on 16 vCPUs (AMD EPYC).", "r²SCAN single point (44 atoms, 60 k-points): 52 s on 16 vCPUs (AMD EPYC).", "Together these used 25 vCPU-minutes."]}}